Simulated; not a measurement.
{"formula": "Ti3MoGa", "space_group": "Cmcm", "property": "orbital make-up of the electronic states", "method": {"name": "r²SCAN, with Löwdin's projections of the states", "program": "our DFT code", "known_error": "In our tests on 61 crystals, our DFT code and VASP agreed within 0.05 eV on a centre and 1 point on a share nine times in ten, but another choice of orbitals often changes a share by 10 to 60% of itself, and typically moves a centre by 0.1 eV, or by 0.3 for an early metal's d and 0.7 for a metal's p."}, "notes": ["Our DFT code projects the states on free atoms' orbitals, made orthogonal by Löwdin's method, and our own script averages over energy, so counts and shares are approximate.", "A shell's centre is the mean energy of the middle 80% of its filled states, over all its element's atoms, and its marks are the means around their 10% and 90% points. Its count includes its share of the bonds, so a formally empty shell has one too.", "Energies are from the Fermi level, and states are counted down to −17 eV. A shell may have gaps between its marks, so its centre is a mean and needn't be a level. Weight in a distant band can pull a mark far out, and the centre too.", "Densities of states are of both spins, and are converged to about 5%, except beside narrow peaks and in dips. Those at the Fermi level are averaged over about 0.1 eV, so beside a steep edge they take in its tail.", "The rest of the states lies in shells that aren't named, such as most elements' outer s, or in no orbital, as between the atoms. Most metals' empty p shells aren't projected on, so their neighbours' counts and shares take in part of that weight."], "structure": {"cell": {"a": 4.345, "b": 16.706, "c": 4.384}, "sites": [["Ti", "4c", 0, 0.054, 0.25], ["Ti", "4c", 0, 0.2506, 0.25], ["Ti", "4c", 0, 0.4446, 0.25], ["Mo", "4c", 0, 0.8459, 0.25], ["Ga", "4c", 0, 0.6543, 0.25]], "relaxed_in": "r²SCAN", "starting_structure": "a calculated one from the Alexandria database"}, "values": {"filled_shells": {"Ti 3d": {"electrons_per_atom": 2.9, "centre_eV": -1.38, "lower_mark_eV": -3.3, "upper_mark_eV": -0.3}, "Mo 4d": {"electrons_per_atom": 5.5, "centre_eV": -1.76, "lower_mark_eV": -3.4, "upper_mark_eV": -0.7}, "Ga 4s": {"electrons_per_atom": 1.1, "centre_eV": -7.17, "lower_mark_eV": -8.0, "upper_mark_eV": -4.4}, "Ga 4p": {"electrons_per_atom": 2.7, "centre_eV": -2.71, "lower_mark_eV": -4.4, "upper_mark_eV": -0.8}}, "states_at_the_fermi_level_per_eV_per_atom": 0.91, "mean_states_per_eV_per_atom_in_ranges_from_the_fermi_level": {"−1.5 to 0 eV": 1.22, "−0.3 to 0 eV": 0.57, "0 to 0.3 eV": 0.67, "0 to 1.5 eV": 0.93}, "shares_at_the_fermi_level_percent": {"Ti 3d": 70, "Mo 4d": 11, "Ga 4p": 8, "Ga 4s": 1, "the rest": 11}, "states_at_the_fermi_level_per_eV_per_atom_of_its_element": {"Ti 3d": 1.05, "Mo 4d": 0.5, "Ga 4s": 0.048, "Ga 4p": 0.34}}, "ground_state": {"method": "r²SCAN", "program": "our DFT code", "energy_above_hull_meV_per_atom": 41, "magnetic_order": "none"}, "notes_on_the_results": {"notes": ["Within 1.5 eV of the Fermi level the density of states, per eV and atom and averaged over about 0.1 eV, is highest (1.76) at −1.25 eV. It stays above half of that from −1.73 to −0.33 eV, which reaches beyond those 1.5 eV. Within 1.5 eV of the Fermi level it is lowest (0.27) at +0.35 eV."]}, "run_times": {"this_property": ["Our DFT code, r²SCAN single point with density of states (10 atoms, 648 k-points, 3,840-point k-mesh for the density of states): 41 s on 16 vCPUs (AMD EPYC)."]}}